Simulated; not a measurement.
{"formula": "Ca5AgGa4", "space_group": "P4/mmm", "property": "electric field gradients and quadrupole couplings", "method": {"name": "r²SCAN", "program": "dft", "known_error": "In our tests on 74 crystals, 83 quadrupole couplings of various elements lay typically 10% from the measured ones, and within 25% four times in five, though small ones can be far off."}, "notes": ["The gradients are for atoms at rest. Vzz is the tensor's principal value of largest size. A coupling is the size of eQVzz/h, for the isotope's tabulated quadrupole moment Q (Stone, IAEA, INDC(NDS)-0833, 2021). A site's number counts its element's sites in the structure's order."], "caution": "Some of these results are doubtful; see the notes after them.", "values": {"sites": {"Ca1": {"Vzz_1e21_V_per_m2": -0.13, "asymmetry": 0.0, "isotope": "43Ca", "quadrupole_coupling_size_MHz": 0.133, "highest_NQR_line_MHz": 0.028}, "Ca2": {"Vzz_1e21_V_per_m2": 0.32, "asymmetry": 0.0, "isotope": "43Ca", "quadrupole_coupling_size_MHz": 0.315, "highest_NQR_line_MHz": 0.067}, "Ca3": {"Vzz_1e21_V_per_m2": -0.53, "asymmetry": 0.0, "isotope": "43Ca", "quadrupole_coupling_size_MHz": 0.525, "highest_NQR_line_MHz": 0.113}, "Ag": {"Vzz_1e21_V_per_m2": -0.82, "asymmetry": 0.0}, "Ga1": {"Vzz_1e21_V_per_m2": 0.21, "asymmetry": 0.0, "Vzz_axis": "along c", "isotope": "69Ga", "quadrupole_coupling_size_MHz": 0.874, "highest_NQR_line_MHz": 0.437}, "Ga2": {"Vzz_1e21_V_per_m2": -0.7, "asymmetry": 0.0, "Vzz_axis": "along c", "isotope": "69Ga", "quadrupole_coupling_size_MHz": 2.88, "highest_NQR_line_MHz": 1.44}}}, "structure": {"cell": {"a": 3.659, "c": 18.24}, "sites": [["Ca", "1a", 0, 0, 0], ["Ca", "2g", 0, 0, 0.1985], ["Ca", "2g", 0, 0, 0.3969], ["Ag", "1d", 0.5, 0.5, 0.5], ["Ga", "2h", 0.5, 0.5, 0.1012], ["Ga", "2h", 0.5, 0.5, 0.2969]], "relaxed_in": "r²SCAN", "starting_structure": "a calculated one from the Alexandria database"}, "ground_state": {"method": "r²SCAN", "program": "dft", "energy_above_hull_meV_per_atom": 49, "magnetic_order": "none"}, "notes_on_the_results": {"notes": ["At Ga1, a coarser mesh of k-points changes the gradient by 5%.", "At Ga2, a coarser mesh of k-points changes the gradient by 19%.", "By Löwdin's projections, Ga1's p orbital along the axis of Vzz holds 0.76 electrons, and the two across it 0.77 each on average; Ga2's p orbital along the axis of Vzz holds 0.84 electrons, and the two across it 0.77 each on average. These counts move charge from anions to cations, so they compare only between sites with like neighbours, and to about 0.03 electron. In our tests an imbalance of under 0.2 electron followed the gradient poorly.", "At Ca1, Ca2, Ca3 and Ag, a coarser mesh of k-points may change the gradient by up to a quarter, or by 0.04 × 10²¹ V/m² where it is small."]}, "run_times": {"this_property": ["r²SCAN single point with electric field gradients, 2 runs (10 atoms): 13 s (864 k-points) and 14 s (1,536 k-points) on 16 vCPUs (AMD EPYC).", "r²SCAN single point (10 atoms, 392 k-points): 38 s on 4 vCPUs (AMD EPYC).", "Together these used 9.7 vCPU-minutes."]}}